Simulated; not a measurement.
{"material": "GaN with Zn on 16.7% of the cation sites and Sn on 16.7% of the cation sites, stress-free", "wanted": "its permittivity, stiffness and piezoelectric constants", "series": ["GaN with 8 Zn on cation sites and 8 X on cation sites, in a cell of 48 formula units, stress-free: the element X changes", "GaN with 8 X on cation sites and 8 Sn on cation sites, in a cell of 48 formula units, stress-free: the element X changes", "GaN with n Zn on cation sites and n Sn on cation sites, in a cell of 48 formula units, stress-free: the number n changes"], "method": "Plane-wave PAW DFT in our DFT code, at 0 K, in a neutral periodic cell of 48 formula units, Ga32Zn8Sn8N48, with a smooth cutoff centred at 570 eV (510 in HSE06). Structures were searched with the learned potential PET-MAD, and relaxed on the forces of r²SCAN+rVV10. The cations are in one fixed quasi-random arrangement. The cell's a and c are relaxed, and it keeps its hexagonal shape. Values in r²SCAN, PBEsol, LDA and HSE06 are each relaxed again in that functional, on its own lattice. Gaps are between the last filled and the first empty level on four k-points that include Γ, after a search for lower electronic states. Optical permittivities and Born charges are by perturbation theory, on k-points that our DFT code refines. The ions' harmonic response, the stiffness and the Berry phases are by finite differences on a shifted 2×2×2 k-mesh, and in HSE06 on those four points.", "definitions": "Permittivities are relative and at fixed strain, stiffnesses are at fixed field, and piezoelectric constants are the proper ones. All are those of one domain, with no part from moving walls, hopping defects or a change of phase. Axis 3 is c, from a cation to the anion that it bonds along c, and the tensors are averaged about it. d33f = e33/C33 and e31f = e31 − e33·C13/C33 are a clamped film's, kt² = e33²/(e33² + ε₀·ε33·C33), and the sound speed is the longitudinal one at open circuit. The effective polar frequency is that at which one vibration with all the Born charges' strength would give the ions' part of the permittivity. The shifts are means along axis 3, for a field or a strain along it, and linearity is tested only there. Coordinations are Hoppe's effective ones.", "known_errors": ["Mean errors of r²SCAN+rVV10 against measurements at room temperature, with marks that were set beforehand: undoped wurtzites' stiffness, 5% on 15 values (mark 10%); undoped wurtzites' piezoelectric constants, 17% on 6 values (mark 20%); undoped wurtzites' static permittivity, 8% on 5 values (mark 15%); d33 in wurtzite alloys other than AlScN, 57% on 4 values (mark 30%), which misses; their gain in d33, 37% on 6 changes with doping (mark 50%); wurtzites' optical permittivity, 12% on 11 values (mark 10%) and 37% on 5 changes with doping (mark 50%), which misses.", "For GaN alone, the sizes were off by these amounts: static permittivity +0 to +1% (2 values); stiffness −2 to +5% (5 values); optical permittivity +1% (1 value).", "Most alloys' measured values are films' or resonators', and laboratories differ by up to about half, so that error may not all be the method's. Strained films, GaN's piezoelectric constants and hosts other than AlN, GaN and ZnO weren't checked against measurements.", "Against denser k-meshes, in three alloys, the semilocal permittivities, stiffnesses and e33 moved by 0.2% at most, and the shears' e by under 2%.", "In 8 polar cells VASP, along our DFT code's patterns of shifts, differed on average by 12.6% in the ions' part of ε33, 1.2% in e33 and 0.3% in C33.", "In 12 nitride alloys, the standard deviation between two or three quasi-random arrangements was 0 to 8% in e33, 1 to 12% in d33f and 0 to 5% in ε33."], "doubts": ["Some of these results are doubtful; see the notes after them."], "phases": {"wurtzite": {"static_permittivity_33": {"r²SCAN+rVV10": 12.15, "r²SCAN": 12.25, "PBEsol": 13.44, "LDA": 12.69, "HSE06": 11.49}, "static_permittivity_11": {"r²SCAN+rVV10": 10.96, "r²SCAN": 11.03, "PBEsol": 12.19, "LDA": 11.51, "HSE06": 10.3}, "optical_permittivity_33": {"r²SCAN+rVV10": 6.45, "r²SCAN": 6.43, "PBEsol": 7.51, "LDA": 7.07, "HSE06": 5.7}, "optical_permittivity_11": {"r²SCAN+rVV10": 6.24, "r²SCAN": 6.22, "PBEsol": 7.32, "LDA": 6.86, "HSE06": 5.53}, "e33_C_per_m2": {"r²SCAN+rVV10": 0.95, "r²SCAN": 0.87, "PBEsol": 0.9, "LDA": 0.97, "HSE06": 0.89}, "e31_C_per_m2": {"r²SCAN+rVV10": -0.5, "r²SCAN": -0.46, "PBEsol": -0.48, "LDA": -0.52, "HSE06": -0.46}, "e15_C_per_m2": {"r²SCAN+rVV10": -0.34, "r²SCAN": -0.31, "PBEsol": -0.32, "LDA": -0.35, "HSE06": -0.31}, "d33_pm_per_V": {"r²SCAN+rVV10": 3.9, "r²SCAN": 3.6, "PBEsol": 3.9, "LDA": 4.0, "HSE06": 3.6}, "d31_pm_per_V": {"r²SCAN+rVV10": -2.0, "r²SCAN": -1.8, "PBEsol": -2.0, "LDA": -2.0, "HSE06": -1.8}, "d15_pm_per_V": {"r²SCAN+rVV10": -4.2, "r²SCAN": -3.8, "PBEsol": -4.2, "LDA": -4.4, "HSE06": -3.7}, "d33f_pm_per_V": {"r²SCAN+rVV10": 2.77, "r²SCAN": 2.57, "PBEsol": 2.76, "LDA": 2.79, "HSE06": 2.61}, "e31f_C_per_m2": {"r²SCAN+rVV10": -0.76, "r²SCAN": -0.7, "PBEsol": -0.74, "LDA": -0.8, "HSE06": -0.7}, "thickness_coupling_kt2_percent": {"r²SCAN+rVV10": 2.4, "r²SCAN": 2.0, "PBEsol": 2.0, "LDA": 2.4, "HSE06": 2.2}, "C33_GPa": {"r²SCAN+rVV10": 342, "r²SCAN": 338, "PBEsol": 325, "LDA": 349, "HSE06": 340}, "C11_GPa": {"r²SCAN+rVV10": 315, "r²SCAN": 312, "PBEsol": 298, "LDA": 318, "HSE06": 319}, "C12_GPa": {"r²SCAN+rVV10": 129, "r²SCAN": 124, "PBEsol": 121, "LDA": 131, "HSE06": 124}, "C13_GPa": {"r²SCAN+rVV10": 97, "r²SCAN": 93, "PBEsol": 92, "LDA": 100, "HSE06": 94}, "C44_GPa": {"r²SCAN+rVV10": 81, "r²SCAN": 81, "PBEsol": 76, "LDA": 80, "HSE06": 85}, "sound_speed_along_c_km_per_s": {"r²SCAN+rVV10": 7.45, "r²SCAN": 7.42, "PBEsol": 7.27, "LDA": 7.44, "HSE06": 7.44}, "gap_eV": {"r²SCAN+rVV10": 0.71, "r²SCAN": 0.72, "PBEsol": 0.34, "LDA": 0.47, "HSE06": 1.62}, "lattice_constants_A": {"r²SCAN+rVV10": [3.243, 5.27], "r²SCAN": [3.251, 5.282], "PBEsol": [3.247, 5.28], "LDA": [3.216, 5.233], "HSE06": [3.251, 5.273]}, "what_explains_them_in_r²SCAN+rVV10": {"c_over_a": 1.625, "mean_u": 0.3772, "least_and_most_buckling_of_a_column_A": [0.55, 0.71], "volume_per_cation_site_A3": 23.99, "density_g_per_cm3": 6.31, "by_element": {"Ga": {"coordination": 3.9, "bond_A": 1.951, "bader_charge_e": 1.66, "born_charge_11_33_e": [2.68, 2.8], "shift_against_N_pm_per_MV_per_cm": 0.24, "shift_against_N_pm_per_percent_of_strain": 0.8}, "Zn": {"coordination": 3.9, "bond_A": 2.027, "bader_charge_e": 1.12, "born_charge_11_33_e": [1.96, 2.08], "shift_against_N_pm_per_MV_per_cm": 0.28, "shift_against_N_pm_per_percent_of_strain": 0.98}, "Sn": {"coordination": 4.0, "bond_A": 2.052, "bader_charge_e": 2.03, "born_charge_11_33_e": [3.28, 3.53], "shift_against_N_pm_per_MV_per_cm": 0.34, "shift_against_N_pm_per_percent_of_strain": 1.38}, "N": {"coordination": 3.9, "bond_A": 1.978, "bader_charge_e": -1.63, "born_charge_11_33_e": [-2.66, -2.8]}}, "largest_shear_stress_that_the_held_shape_leaves_GPa": 0.2, "effective_polar_frequency_11_33_per_cm": [511, 490], "ions'_part_of_the_permittivity_33": {"linear": 5.71, "between fields of ±1 MV/cm": 5.71}, "with_the_ions_clamped": {"e33_C_per_m2": -0.83, "C33_GPa": 423}, "ions'_part_of_e33_C_per_m2": {"linear": 1.78, "between strains of ±0.5%": 1.78}}}}, "changes": {"from": "GaN, stress-free", "the wurtzite phase's static permittivity along c": {"r²SCAN+rVV10": 1.61, "r²SCAN": 1.62, "PBEsol": 2.25, "LDA": 1.99, "HSE06": 1.21, "methods_agree_on_the_sign": "yes"}, "the wurtzite phase's e33, in C/m²": {"r²SCAN+rVV10": 0.16, "r²SCAN": 0.14, "PBEsol": 0.15, "LDA": 0.16, "HSE06": 0.12, "methods_agree_on_the_sign": "yes"}, "the wurtzite phase's d33 with its plane clamped, in pm/V": {"r²SCAN+rVV10": 0.81, "r²SCAN": 0.75, "PBEsol": 0.8, "LDA": 0.81, "HSE06": 0.69, "methods_agree_on_the_sign": "yes"}, "the wurtzite phase's thickness coupling kt², in %": {"r²SCAN+rVV10": 0.8, "r²SCAN": 0.6, "PBEsol": 0.5, "LDA": 0.7, "HSE06": 0.6, "methods_agree_on_the_sign": "yes"}, "the wurtzite phase's C33, in GPa": {"r²SCAN+rVV10": -62, "r²SCAN": -61, "PBEsol": -57, "LDA": -60, "HSE06": -61, "methods_agree_on_the_sign": "yes"}}, "r²SCAN+rVV10_structure_of_the_wurtzite_phase": {"cell_A": [[9.728, 0.0, 0.0], [0.0, 11.232, 0.0], [0.0, 0.0, 10.54]], "fractional_positions": {"Ga": "0.9932 0.0039 0.9967; 0.1669 0.2416 0.0012; 0.0038 0.1627 0.2492; 0.9962 0.0046 0.5013; 0.1648 0.2458 0.5025; 0.0008 0.1676 0.7483; 0.1670 0.4100 0.7483; 0.9966 0.6715 0.2554; 0.1660 0.9288 0.2497; 0.9988 0.4971 0.5096; 0.9935 0.6674 0.7461; 0.1680 0.9278 0.7492; 0.3291 0.1648 0.2539; 0.4987 0.4094 0.2505; 0.5015 0.2429 0.5044; 0.3364 0.4965 0.9970; 0.5057 0.7546 0.9876; 0.5008 0.9271 0.2533; 0.5081 0.7597 0.5096; 0.4977 0.9181 0.7505; 0.8321 0.2417 0.9932; 0.6666 0.1589 0.2535; 0.6665 0.9985 0.5013; 0.8328 0.2437 0.5050; 0.6648 0.1636 0.7438; 0.8287 0.4133 0.7454; 0.6620 0.5022 0.9907; 0.8339 0.9232 0.2518; 0.6683 0.4998 0.5101; 0.8314 0.7553 0.5057; 0.6671 0.6679 0.7506; 0.8335 0.9206 0.7515", "Zn": "0.1683 0.4070 0.2523; 0.3394 0.0000 0.9999; 0.3384 0.0064 0.5023; 0.3335 0.1630 0.7433; 0.5029 0.4119 0.7487; 0.3397 0.6674 0.7539; 0.6671 0.9931 0.9977; 0.8267 0.7599 0.9944", "Sn": "0.9998 0.4968 0.9943; 0.1651 0.7590 0.9897; 0.1641 0.7600 0.5085; 0.4985 0.2446 0.9949; 0.3343 0.6662 0.2419; 0.3341 0.4918 0.5077; 0.8353 0.4100 0.2534; 0.6710 0.6722 0.2499", "N": "0.9983 0.0007 0.1857; 0.1644 0.2425 0.1857; 0.9973 0.1678 0.4354; 0.1566 0.4147 0.4424; 0.9988 0.0034 0.6854; 0.1583 0.2511 0.6850; 0.9994 0.1696 0.9359; 0.1736 0.4102 0.9376; 0.0005 0.5082 0.1910; 0.1583 0.7562 0.1924; 0.9941 0.6624 0.4414; 0.1584 0.9251 0.4328; 0.9979 0.4993 0.6948; 0.1591 0.7544 0.7010; 0.9957 0.6666 0.9310; 0.1595 0.9288 0.9345; 0.3341 0.0005 0.1956; 0.5025 0.2462 0.1951; 0.3327 0.1778 0.4361; 0.5109 0.4149 0.4356; 0.3337 0.9918 0.6883; 0.5068 0.2462 0.6839; 0.3252 0.1670 0.9367; 0.5001 0.4206 0.9427; 0.3388 0.4928 0.1867; 0.5023 0.7602 0.1815; 0.3403 0.6704 0.4406; 0.5078 0.9140 0.4359; 0.3272 0.4976 0.6978; 0.5073 0.7512 0.6887; 0.3380 0.6629 0.9517; 0.4998 0.9116 0.9326; 0.6682 0.9993 0.1933; 0.8332 0.2407 0.1835; 0.6693 0.1655 0.4381; 0.8330 0.4146 0.4482; 0.6680 0.9986 0.6855; 0.8334 0.2488 0.6884; 0.6724 0.1660 0.9301; 0.8246 0.4107 0.9369; 0.6620 0.4969 0.1841; 0.8423 0.7574 0.1916; 0.6682 0.6651 0.4457; 0.8346 0.9169 0.4393; 0.6733 0.5043 0.6896; 0.8327 0.7527 0.6885; 0.6641 0.6631 0.9374; 0.8399 0.9221 0.9317"}}, "notes_on_the_results": {"doubts": ["In PBEsol and LDA the wurtzite phase's gap is under 0.6 eV, where a functional's error in the gap can weigh heavily on the responses."]}, "run_times": ["one phase's search with PET-MAD, and its r²SCAN+rVV10 relaxations in our DFT code, 2 runs (96 atoms): 111 to 189 s each on 8 vCPUs (AMD EPYC, Intel Xeon).", "r²SCAN+rVV10 relaxations and responses to fields and strains, for 1 phase, in our DFT code (96 atoms): 7,834 s on 16 vCPUs (Intel Xeon).", "the phases relaxed again in r²SCAN, in our DFT code, with steps from PET-MAD (96 atoms): 112 s on 8 vCPUs (Intel Xeon).", "r²SCAN relaxations and responses to fields and strains, for 1 phase, in our DFT code (96 atoms): 2,787 s on 16 vCPUs (AMD EPYC).", "the phases relaxed again in PBEsol, in our DFT code, with steps from PET-MAD (96 atoms): 62 s on 8 vCPUs (Intel Xeon).", "PBEsol relaxations and responses to fields and strains, for 1 phase, in our DFT code (96 atoms): 2,169 s on 16 vCPUs (AMD EPYC).", "the phases relaxed again in LDA, in our DFT code, with steps from PET-MAD (96 atoms): 44 s on 8 vCPUs (AMD EPYC).", "LDA relaxations and responses to fields and strains, for 1 phase, in our DFT code (96 atoms): 1,854 s on 16 vCPUs (AMD EPYC).", "HSE06 relaxations and responses to fields and strains, for 1 phase, in our DFT code (96 atoms): 11,791 s on 16 vCPUs (Intel Xeon)."]}